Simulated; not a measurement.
{"formula": "Ge", "space_group": "Fd-3m", "property": "point defect", "of": {"defect": "interstitial Cr"}, "method": {"name": "HSE06 supercell at one k-point, with the atoms relaxed from where r²SCAN left them after a search in PBEsol, and corrected for its size, with r²SCAN's changes of energy in a larger supercell of 128 atoms", "program": "VASP 6.6.1, with our DFT code for the band gap and the permittivities, and pydefect 0.10.1 for the correction", "known_error": "Twelve levels of V to Ni in five semiconductors, none an oxide or halide, lay 0.2 eV too near the valence band on average and up to 0.75; those tests had no larger supercell and no relaxation in the hybrid. This method failed a later check on impurities in Ge, which was that check's only host with a gap under 1 eV. It missed 9 of 19 measured levels, and we allowed at most a fifth. With each missed one put at a band edge, it was off by 31% of the gap on average, and a guess of mid-gap by 24%. That leaves out 11 more, which it hadn't settled or hadn't been run for."}, "notes": ["VASP then relaxed the perfect cell and nine of the defect's structures in HSE06, on the same lattice. The perfect cell's atoms hardly moved. The valence-band top is the perfect cell's highest level, moved by r²SCAN's step from its k-point to the true top, and the gap of 0.8 eV is HSE06's by our DFT code.", "Where Cr has a partly filled d or f shell, its levels are less sure, since its starting structures and spins come from semilocal functionals, and a hybrid too can misplace such a shell.", "Only its likeliest places were calculated, so a lower one may have been missed. Only the nearest neighbours are listed, so longer bonds may be left out."], "caution": "Some of these results are doubtful; see the notes after them.", "structure": {"origin_choice": 2, "cell": {"a": 5.673}, "sites": [["Ge", "8a", 0.125, 0.125, 0.125]], "relaxed_in": "r²SCAN", "starting_structure": "a measured one from the Crystallography Open Database"}, "values": {"host_band_gap_eV": 0.77, "stable_charges": [1, 0], "further_charges_may_be_stable": true, "transition_levels": [{"charges": "+1/0", "above_valence_band_eV": null, "below_conduction_band_eV": null}]}, "ground_state": {"method": "r²SCAN", "program": "our DFT code", "energy_above_hull_meV_per_atom": 0, "magnetic_order": "none"}, "notes_on_the_results": {"notes": ["Charges from +4 to −2 were calculated, in a supercell of 54 atoms whose images lie 12.0 Å apart. There, at one mean-value k-point, away from Γ, VASP relaxed 25 defect structures with PBEsol, and then, with r²SCAN, the best at each charge that the defect held. A relaxation stops, often at its first step in the second functional, once it is predicted to gain under 4 meV more in the first or 8 meV in the second, and that gain is counted. One that runs out of steps may have up to 50 meV left. The size correction (after Kumagai and Oba) uses a static permittivity of 17.5. Across a direct gap of only 0.37 eV that permittivity may be too large, and so the correction too small.", "With r²SCAN, VASP also relaxed the states that are stable or nearly so in a larger supercell, of 128 atoms whose images lie 16.0 Å apart, and corrected them likewise. That changed their energies by −0.03 eV at +2 and −0.02 eV at +1. HSE06 wasn't run in that cell, and its energies at those charges are given the same changes.", "As the Fermi level rises through the gap, the defect's charge goes from +1 to 0. (+1/0) isn't settled: at a charge of 0, a further electron may well be held like the one before it, but this method can't show by how much. It isn't known whether the defect can turn negative.", "Counting from the valence-band top, the study from r²SCAN's energies, in the same gap, has (+1/0) not settled.", "At a charge of +1, with five unpaired electrons and 93% of the atoms' spin on one Cr, it has 10 Ge at 2.55 to 2.93 Å.", "In HSE06 some of the charge is in a band at a charge of +4 and +3, so those are left out.", "The defect's own relaxation in HSE06 gained 0.00 eV at +2, 0.01 eV at +1, 0.02 eV at 0, 0.04 eV at −1 and 0.04 eV at −2.", "These further numbers aren't settled. By HSE06's own states, at +4, +3, +2, +1, 0, −1 and −2, (+1/0) lies 0.46 eV inside the conduction band. The energy of so spread an electron depends on the cell. At its one k-point, the perfect crystal's lowest empty level lies 0.78 eV above the conduction-band bottom, and the electron gains up to 0.11 eV by exchange with itself.", "The functionals r²SCAN, HSE06 and DD-RSH-CAM agree that this defect can turn positive (a donor level), and that it is stable at a charge of +1 and 0. A level counts here however deep it is, and needn't dope the crystal. Further charges may be stable in each. No level has a value in two of them. These results aren't independent: each hybrid starts from r²SCAN's structures and spins and tries no other charge, and r²SCAN takes HSE06's band edges.", "Across a series of dopants between the atoms in this crystal, r²SCAN, HSE06 and DD-RSH-CAM mostly agree on the trend of the levels that all three give as values. Among 8 dopants, 22 pairs of those levels have the same charges and lie at least 5% of the gap apart in some functional, and all three put 20 of these pairs in the same order. That leaves out any level that one of them doesn't settle, on which they may agree less. On whether a dopant can turn positive, negative, both or neither anywhere in the gap, they agree for 12 of the 14 whose stable charges all three give.", "The remaining notes are on the crystal's structure and ground state.", "In r²SCAN, a gap as narrow as this crystal's is often half the real one, or less."]}, "run_times": {"this_property": ["Our DFT code, r²SCAN single point (2 atoms, 6×6×6 k-mesh): 4 s on 4 vCPUs (Intel Xeon).", "Our DFT code, HSE06 single point with band energies (2 atoms, 7×7×7 k-mesh, bands at 3 k-points): 10 s on 16 vCPUs (AMD EPYC).", "Our DFT code, r²SCAN single point with band energies (2 atoms, 7×7×7 k-mesh, bands at 4 k-points): 5 s on 4 vCPUs (Intel Xeon).", "Our DFT code, r²SCAN DFPT Γ-point phonons, permittivity and Born charges with their ground state (2 atoms, 9×9×9 k-mesh, further k-points of its own for the field's response): 20 s on 4 vCPUs (Intel Xeon).", "pydefect, finite-size charge corrections, 39 runs: 2 to 3 s each on 4 vCPUs, summing to 88 s.", "Its runs, timed or not, include those on the perfect crystal, and the semilocal search for the defect's structures."]}}